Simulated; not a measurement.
{"formula": "Rb2BaHgF8", "space_group": "P2/m", "property": "magnetic ground state among collinear orders", "method": {"name": "r²SCAN", "program": "dft", "known_error": "On insulators without a U in our tests, it told rightly whether a magnet has a net moment or is an antiferromagnet in 124 of 135, missed measured ordered moments by 0.4 μB on average, and gave an order to 9 of 22 that really have none. Its competing phases and elements may have used any of our builds. Put on one zero, their energies agreed within 0.13 meV per atom in nine of ten, but about one magnetic run in fifty ended in another state."}, "notes": ["The moments are spins alone, and a site's is that within a sphere whose radius is about 0.4 of its atom's shortest bond.", "A label such as F2 counts that element's sites, in the structure's order.", "The values with spin–orbit coupling rest on a further run, with no atom moved and the spins started along c. All the others leave it out."], "caution": "Some of these results are doubtful; see the notes after them.", "values": {"magnetic_order": "ferromagnetic", "kind_of_order_is_decided_in_this_method": false, "net_moment_μB_per_formula_unit": 2.0, "magnetisation_T": 0.1, "site_moments_μB": {"Hg": 0.54, "F2": 0.23, "F3": 0.24}, "with_spin_orbit": {"sizes_of_spin_moments_μB": {"Hg": 0.54, "F": {"from": 0.02, "to": 0.23}}, "net_spin_moment_μB_per_formula_unit": 1.95}, "without_it_on_the_same_k_points": {"sizes_of_spin_moments_μB": {"Hg": 0.54, "F": {"from": 0.02, "to": 0.24}}, "net_spin_moment_μB_per_formula_unit": 2.0}, "list_of_orders": [{"order": "parallel spins", "energy_meV_per_magnetic_atom": 0}, {"order": "spins opposed in none of the Hg–Hg pairs at 4.33 Å, all at 6.44 Å and none at 8.23 Å", "energy_meV_per_magnetic_atom": 0.1}, {"order": "spins opposed in none of the Hg–Hg pairs at 4.33 Å, none at 6.44 Å and all at 8.23 Å", "energy_meV_per_magnetic_atom": 0.6}, {"order": "spins opposed in none of the Hg–Hg pairs at 4.33 Å, all at 6.44 Å and all at 8.23 Å", "energy_meV_per_magnetic_atom": 0.6}, {"order": "spins opposed in all of the Hg–Hg pairs at 4.33 Å, none at 6.44 Å and none at 8.23 Å", "energy_meV_per_magnetic_atom": 3.6}]}, "structure": {"cell": {"a": 4.333, "b": 8.227, "c": 6.439, "beta": 96.29}, "sites": [["Rb", "2i", 0, 0.2588, 0], ["Ba", "1g", 0.5, 0, 0.5], ["Hg", "1h", 0.5, 0.5, 0.5], ["F", "2m", 0.0303, 0, 0.7342], ["F", "2n", 0.0845, 0.5, 0.3083], ["F", "4o", 0.4339, 0.2999, 0.6988]], "relaxed_in": "r²SCAN", "starting_structure": "a calculated one from the Alexandria database"}, "ground_state": {"method": "r²SCAN", "program": "dft", "energy_above_hull_meV_per_atom": 81}, "notes_on_the_results": {"notes": ["By their coarse meshes of k-points, the list's energies can be several meV off.", "The magnetic order is undecided, since the lowest states are too close to rank with confidence. One of them has opposed spins and no net moment, and the values are for another.", "This is the lowest state found from ten collinear starts. The list's distances and energies, per Hg, are from rougher runs with fewer k-points, on the structure relaxed from parallel spins. With the full k-points, and relaxed only where that promised a gain, the best other state lies 0.1 meV per Hg higher. The list leaves out further states, from +3.6 up.", "At its size, the gap in r²SCAN is typically 20 to 40% too narrow, by our tests, and can be under half the real one."]}}